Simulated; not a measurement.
{"formula": "YZrPb", "space_group": "P4/nmm", "property": "Bader charges", "method": {"name": "r²SCAN, with Bader's analysis of the density", "program": "our DFT code", "known_error": "In our tests on over 100 crystals, our DFT code's and VASP's mean charges of an element differed by 0.01 e in the median, and by about 0.3 e at most, in perchlorates, where our DFT code's match a calculation with all the electrons."}, "notes": ["A Bader charge is not an oxidation state: in a salt it's usually smaller, and in an alloy it also counts how the atoms share the space.", "Our own script averages the atoms' charges, and gives any maximum of the density on a bond between two like atoms of a non-metal or metalloid to those atoms.", "Electrons between the atoms, as in an electride, count as an atom's unless the density has a maximum there.", "The values leave out spin–orbit coupling."], "caution": "The crystal's structure or ground state is in some doubt; see the notes after the results.", "values": {"mean_charges_e": {"Y": 1.57, "Zr": 0.46, "Pb": -2.04}, "mean_basin_volumes_Å3": {"Y": 18.2, "Zr": 22.1, "Pb": 40.4}}, "structure": {"origin_choice": 2, "cell": {"a": 4.404, "c": 8.327}, "sites": [["Y", "2c", 0.25, 0.25, 0.3372], ["Zr", "2a", 0.75, 0.25, 0], ["Pb", "2c", 0.25, 0.25, 0.7281]], "relaxed_in": "r²SCAN", "starting_structure": "a calculated one from the Open Quantum Materials Database"}, "ground_state": {"method": "r²SCAN", "program": "our DFT code", "energy_above_hull_meV_per_atom": 0, "magnetic_order": "antiferromagnetic", "kind_of_order_is_decided_in_this_method": false}, "notes_on_the_results": {"notes": ["The remaining notes are on the crystal's structure and ground state.", "The magnetic order is undecided, since the lowest states are too close to rank with confidence. Only some starts reach its moments, and DFT often gives such a metal moments that the real one lacks, so this one's may not be real.", "In its magnetic order, a distortion strains the crystal by up to 0.3%, which is averaged out in the structure that is given."]}, "run_times": {"this_property": ["Our DFT code, r²SCAN single point with Bader charges (12 atoms, 256 k-points, spin-polarised): 26 s on 16 vCPUs (AMD EPYC)."]}}